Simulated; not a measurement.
{"molecule": "WCpH", "what": "The cross section and rate for the ionisation of (cyclopentadienyl)hydridotungsten by electrons, with its polarisability, in the gas", "formula": "C5H6W", "ligands": {"Cp": "cyclopentadienyl"}, "about": "Each species is calculated as one molecule in vacuum, in its lowest form found. Molecules are chosen to fill series, and some have never been made.", "series": ["The ions of MCpH, in the gas", "The ions of WHX, in the gas", "The ions of WCpₙH, in the gas", "The ions of WCp₂₋ₙHₙ, in the gas", "The ions of WCpHₙ, in the gas"], "method": {"structure": "The lowest form found of the neutral, a triplet, from starts that the learned potential OrbMol-v2 proposed. It was relaxed in ωB97X-D3(BJ), in PySCF.", "cross_section": "The binary-encounter-Bethe (BEB) model of Kim and Rudd (Phys. Rev. A 50, 3954), a formula with no fitted constant, on the binding and kinetic energies of Hartree–Fock orbitals from PySCF 2.15.1. Those are in def2-TZVP. The level with the largest share (99%) of the orbital that ωB97X-D3(BJ)'s ion lacks is moved to ωB97M-V's vertical ionisation energy, as is any that lies above that, and the others keep Hartree–Fock's energies, which are often too deep. The rates depend strongly on those levels, so they're rougher than the peak. It's the total over all the ions that a collision gives, but leaves out excitation followed by autoionisation. Orbitals of like energies are listed together. Atoms beyond Ne have that basis uncontracted, and SBKJC core potentials, after Huo and Kim (Chem. Phys. Lett. 319, 576). Ionisation from those cores is left out.", "on_G₀W₀'s_levels": "The same sum, on ωB97X-D3(BJ)'s orbitals in that basis, with their binding energies from PySCF's G₀W₀ (density-fitted, by analytic continuation), and with no level moved. Each estimates a band of the photoelectron spectrum, without spin–orbit coupling, though beyond about 20 eV a real band often breaks up into satellites. Levels that DFT puts deeper than 40 eV only keep DFT's energies, and are marked so. A level's make-up is Löwdin's, in the free atoms' orbitals. Each spin has levels of its own, which only roughly stand for the ion's multiplets.", "dipole_and_polarisability": "ωB97M-V without its VV10 term, in PySCF, with all electrons in x2c-TZVPPall and diffuse functions. The polarisability is the electronic part alone, from the dipole in small static fields."}, "checks_against_measurements": ["On 1 measured peak cross section of a transition metal's compound, BEB on Hartree–Fock's levels is off by 0.30 Å² (2.0%), but that is too few to judge. BEB on G₀W₀'s levels is off by 9.7%.", "The rates, and the cross sections away from the peak, aren't checked.", "On 23 measured first photoelectron bands of transition metals' compounds (mostly closed shells), G₀W₀ is off by a mean of 0.25 eV (2.6%) and at most 0.7 eV, which passes the limit of 5% that was set beforehand. Their deeper levels aren't checked.", "On 16 measured polarisabilities (of hydrides, halides, three metallocenes and OsO4), ωB97M-V is off by a mean of 0.31 Å³ (3.6%), which passes the limit of 6% that was set beforehand, as do its trends. It had no case like this one, so this counts as unchecked."], "vertical_ionisation_energy_eV": {"ωB97M-V": 6.47, "PBE0-D3(BJ)": 6.42, "r²SCAN-D4": 6.43, "B2GP-PLYP-D3(BJ)": 6.53, "CCSD(T)": 6.55}, "Hartree–Fock_orbitals_[binding_eV,kinetic_eV,electrons]": [[6.5, 37.8, 1, "moved to the ionisation energy"], [8.0, 32.8, 1], [8.3, 36.9, 1], [8.7, 42.8, 1], [10.2, 31.8, 4], [11.1, 18.8, 1], [11.3, 24.4, 1], [14.5, 36.2, 2], [14.8, 36.6, 2], [15.0, 26.5, 2], [15.7, 33.2, 4], [19.7, 26.3, 2], [20.6, 35.7, 4], [26.6, 41.2, 4], [32.2, 39.0, 2], [50.7, 50.4, 2], [51.7, 48.9, 1], [53.9, 49.0, 3], [91.6, 36.7, 1], [93.5, 36.2, 1], [306.0, 435.9, 10]], "BEB_cross_section_Å²": {"8 eV": 0.255, "10 eV": 1.06, "12 eV": 2.42, "15 eV": 4.52, "20 eV": 8.11, "30 eV": 13.0, "50 eV": 16.7, "70 eV": 17.2, "100 eV": 16.5, "200 eV": 12.9, "500 eV": 7.5, "1000 eV": 4.53}, "its_peak": {"eV": 68, "Å²": 17.2}, "BEB_rate_coefficient_for_Maxwellian_electrons_m³_per_s": {"kT = 2 eV": {"value": 1.4e-15, "with_the_methods'_highest_and_lowest_ionisation_energies": [1.3e-15, 1.4e-15]}, "kT = 3 eV": {"value": 7.3e-15, "with_the_methods'_highest_and_lowest_ionisation_energies": [7.2e-15, 7.4e-15]}, "kT = 5 eV": {"value": 3.4e-14, "with_the_methods'_highest_and_lowest_ionisation_energies": [3.4e-14, 3.5e-14]}, "kT = 10 eV": {"value": 1.4e-13, "with_the_methods'_highest_and_lowest_ionisation_energies": [1.4e-13, 1.4e-13]}}, "on_G₀W₀'s_levels": {"G₀W₀_levels_[binding_eV,kinetic_eV,electrons,make-up]": [[6.1, 38.8, 1, "78% W 5d, 21% C 2p"], [7.1, 40.1, 2, "84% W 5d"], [7.2, 32.1, 1, "57% W 5d, 30% W 6s"], [9.9, 32.8, 2, "77% C 2p"], [10.1, 33.2, 2, "76% C 2p"], [10.3, 21.5, 1, "56% H 1s"], [10.5, 24.1, 1, "50% H 1s, 27% W 5d"], [13.4, 36.9, 3, "78% C 2p"], [13.6, 37.2, 1, "77% C 2p"], [13.9, 30.2, 2, "74% C 2p"], [14.3, 30.4, 2, "76% C 2p"], [14.3, 34.2, 2, "68% C 2p, 26% H 1s"], [18.0, 26.6, 2, "54% C 2p, 29% H 1s"], [18.4, 36.6, 4, "47% C 2p, 26% C 2s"], [22.9, 42.1, 4, "54% C 2s, 28% C 2p"], [27.3, 39.5, 2, "60% C 2s, 24% C 2p"], [46.7, 50.2, 2, "99% W 5p", "DFT's"], [47.9, 49.4, 3, "98% W 5p", "DFT's"], [48.7, 49.2, 1, "96% W 5p", "DFT's"], [83.3, 37.1, 2, "97% W 5s", "DFT's"], [280.1, 435.4, 10, "99% C 1s", "DFT's"]], "BEB_cross_section_Å²": {"8 eV": 0.698, "10 eV": 1.86, "12 eV": 3.59, "15 eV": 6.18, "20 eV": 10.3, "30 eV": 15.8, "50 eV": 19.5, "70 eV": 19.9, "100 eV": 18.9, "200 eV": 14.6, "500 eV": 8.41, "1000 eV": 5.06}, "its_peak": {"eV": 65, "Å²": 20.0}, "BEB_rate_coefficient_for_Maxwellian_electrons_m³_per_s": {"kT = 2 eV": 2.3e-15, "kT = 3 eV": 1.1e-14, "kT = 5 eV": 4.6e-14, "kT = 10 eV": 1.8e-13}, "agreement": "Its first level, at 6.13 eV, is 5% below ωB97M-V's vertical ionisation energy without its spin–orbit shift. Its peak is 16% above that on Hartree–Fock's levels, and its rate at kT = 3 eV is 47% above theirs."}, "in_ωB97M-V": {"dipole_moment_D": 1.94, "mean_polarisability_Å³": 14.5}, "atoms_in_ωB97X-D3(BJ)_Å": "W 0.000 0.000 0.000; C 0.807 -1.942 -0.629; C 0.694 -1.842 0.817; C 1.617 -0.801 1.242; C 2.285 -0.316 0.076; C 1.796 -1.002 -1.051; H 0.300 -2.652 -1.263; H 0.133 -2.501 1.461; H 1.826 -0.507 2.259; H 2.996 0.497 0.052; H 2.069 -0.795 -2.075; H -1.535 0.963 0.090", "run_times": ["ωB97X-D3(BJ) relaxations of a neutral species, with its vibrations, and its single points in four functionals and with spin–orbit coupling, and its ions at that structure, its Hartree–Fock orbitals and its dipole in small fields, in PySCF (12 atoms): 2,011 s on 8 vCPUs (AMD EPYC).", "ωB97X-D3(BJ) single points of a neutral and its cation, with the neutral's Hartree–Fock orbitals and G0W0 levels, in PySCF (12 atoms): 89 s on 8 vCPUs (Intel Xeon)."]}